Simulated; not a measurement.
{"material": "amorphous Ga₂₂Te₅₃S₂₅", "nominal_atomic_percent": {"Ga": 22.0, "S": 25.0, "Te": 53.0}, "how_its_cells_were_made": "A learned potential (a NEP) cooled 6 melts of about 100 atoms (starting temperature 1200 K) at 0.7 K/ps, under 0.3 GPa, and another, PET-MAD, annealed them. VASP, in r²SCAN+rVV10 without spin, then relaxed each glass's atoms and volume at 0 K. The melts were cooled under a load, which was chosen to bring six trial glasses near their measured densities. So fast a quench leaves more disorder than a real glass has, and the composition may really crystallise or unmix.", "caution": "Some of these results are doubtful; see the notes after them.", "cell": "Number 4 of 6. One cell's values scatter about the glass's.", "atoms_in_the_cell": {"Ga": 22, "S": 25, "Te": 53}, "structure": {"method": "A learned potential's quench, last relaxed in r²SCAN+rVV10 by our DFT code.", "cubic_cell_side_angstrom": 14.485, "positions_angstrom": {"Ga": [[4.6, 9.36, 13.15], [13.03, 0.57, 6.39], [13.92, 9.1, 3.92], [11.72, 9.71, 0.66], [14.36, 4.86, 12.32], [14.34, 6.64, 8.88], [13.5, 10.42, 8.95], [10.68, 1.53, 9.26], [5.31, 11.09, 1.69], [13.96, 2.79, 9.1], [10.46, 12.81, 7.75], [12.6, 1.64, 12.25], [3.04, 8.77, 2.9], [1.3, 10.73, 5.85], [14.27, 6.81, 0.94], [2.34, 7.0, 11.46], [13.44, 8.5, 12.15], [5.58, 7.42, 9.9], [13.6, 13.7, 9.49], [12.08, 11.53, 5.53], [12.73, 3.59, 0.88], [9.39, 3.61, 1.74]], "S": [[14.26, 1.1, 10.69], [10.83, 2.61, 11.22], [2.13, 6.72, 9.23], [11.23, 13.71, 5.74], [4.55, 7.37, 12.01], [13.47, 4.79, 10.2], [1.59, 8.66, 4.65], [11.54, 10.76, 7.67], [11.26, 13.84, 9.61], [5.84, 9.18, 0.51], [12.11, 2.36, 7.7], [14.03, 2.95, 13.54], [13.65, 5.11, 2.24], [0.76, 9.72, 7.77], [3.07, 10.94, 2.05], [13.71, 8.97, 1.61], [2.02, 5.18, 12.68], [13.15, 6.57, 13.37], [12.95, 8.26, 9.89], [14.07, 11.42, 4.43], [1.22, 8.99, 11.87], [12.09, 10.07, 12.95], [10.71, 3.74, 14.44], [14.45, 13.7, 7.45], [13.95, 11.82, 10.63]], "Te": [[9.29, 5.96, 2.98], [8.3, 7.07, 6.29], [2.89, 12.79, 12.4], [10.36, 10.18, 4.16], [12.76, 1.22, 2.33], [2.41, 7.2, 0.88], [11.77, 14.39, 14.0], [4.34, 1.3, 10.59], [3.61, 11.89, 5.74], [9.77, 4.78, 5.42], [0.99, 14.06, 1.71], [9.55, 12.33, 11.89], [8.1, 1.28, 8.37], [3.67, 13.23, 8.14], [9.4, 7.39, 12.69], [7.55, 2.56, 5.79], [6.89, 10.89, 3.73], [2.34, 4.94, 4.2], [7.5, 13.53, 4.27], [9.52, 8.22, 0.83], [8.96, 5.1, 9.84], [4.71, 2.02, 6.19], [10.91, 11.8, 1.99], [3.11, 3.68, 9.66], [5.36, 7.8, 3.71], [2.16, 10.05, 14.03], [14.06, 12.85, 14.14], [8.05, 2.25, 12.46], [3.99, 1.02, 3.77], [6.38, 5.8, 1.06], [7.75, 14.26, 11.08], [7.94, 11.0, 13.65], [4.19, 8.58, 7.98], [7.82, 12.92, 7.73], [8.1, 0.06, 1.74], [7.45, 5.42, 12.99], [6.71, 9.8, 7.44], [6.06, 13.17, 0.16], [14.26, 2.0, 4.64], [1.53, 2.91, 7.54], [5.31, 2.37, 13.02], [3.27, 0.41, 0.32], [9.94, 7.33, 8.44], [6.82, 3.06, 1.62], [5.49, 11.18, 11.44], [13.9, 5.83, 6.47], [3.11, 3.18, 2.21], [10.19, 1.76, 3.44], [4.61, 5.75, 5.45], [6.26, 4.98, 9.22], [7.51, 9.25, 10.15], [12.27, 7.79, 5.36], [3.0, 11.15, 9.91]]}}, "density": {"method": "The volume that VASP's r²SCAN+rVV10 gave after the learned potential's quench.", "known_error": "It was about 4% under the measured density in 32 chalcogenide glasses and films.", "g_per_cm3": 4.97}, "thermal_conductivity": {"method": "Calculated by the harmonic theory of Allen and Feldman, in r²SCAN+rVV10 without spin, by our plane-wave PAW DFT code. That relaxed the cell's atoms again at its volume, to 0.003 eV/Å, and found its force constants by perturbation theory, at 420 eV and Γ. They were interpolated to 4×4×4 wavevectors. The long-ranged forces of the Born charges are left out in this cell, where the filled and empty levels at that k-point, which may be a defect's, lie within 0.5 eV, and the levels there are smeared by 0.05 eV. A mode's diffusivity sums its couplings to the others by the heat flux, and we gave that sum's delta function a Gaussian's standard deviation of 0.38 meV, which is four spacings of the lower half of the modes. The modes have Bose–Einstein statistics, and the structure is frozen at every temperature. Anharmonicity, the long free paths of sound waves, any electrons' heat and a film's interfaces are left out.", "known_error": "It usually reads low, and it failed its check on changes. For about 35 chalcogenide glasses and films at room temperature, it gave a median of about 0.75 of the measured value, and 0.6 to 1.15 for eight in ten. Most bulk selenides read about 0.7, as did Ge₂Sb₂Te₅, the best-measured film, while one laboratory's films and two Te-rich glasses mostly read high. It followed the changes among bulk Ge–Ga–Se glasses, but among like tellurides it did worse than assuming none. Other temperatures are unchecked, and many such glasses soften or crystallise below 600 K.", "at_300_k_w_per_m_k": 0.146, "along_x_y_and_z_at_300_k_w_per_m_k": [0.123, 0.154, 0.162], "by_temperature_w_per_m_k": {"100 K": 0.133, "150 K": 0.14, "200 K": 0.144, "250 K": 0.145, "300 K": 0.146, "400 K": 0.147, "500 K": 0.148, "600 K": 0.148}}, "notes_on_the_results": {"caution": ["Some or all of this glass's cells have partly unmixed, into domains about as wide as a cell. So the values can depend on the cell's size, and needn't be a uniform glass's. "]}, "run_times": ["r²SCAN+rVV10 relaxation, perturbation theory and Allen–Feldman sums in our DFT code (100 atoms): 3,184 s on 16 vCPUs (AMD EPYC)."]}